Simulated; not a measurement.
{"formula": "Ag2NiVS4", "space_group": "P-42m", "property": "dielectric response", "method": {"name": "r²SCAN+U (U = 2.4 eV on Ni and 1 eV on V) finite displacements for the vibrations and the Born charges, by forces and Berry phases, and HSE06 perturbation theory for the electronic permittivity, at 0 K, in its magnetic order", "program": "dft", "known_error": "In our tests of this method on magnetic insulators in which HSE06 gave a value, most of them with a U, the electronic permittivity was typically 5% from the measured one (12 crystals, whose mean errors reached 10%), and the static one typically 7% (15, many measured at room temperature, whose mean errors reached 21%)."}, "notes": ["Perturbation theory here doesn't take r²SCAN with spin, so the electronic permittivity is HSE06's, on the same structure.", "The indices and the reflectance, at normal incidence, hold well below the gap and above the vibrations, and the polarisability is by Clausius and Mossotti's relation. A single permittivity is a mean over directions, and the single index and the reflectance follow from the mean electronic permittivity. The principal indices are listed lowest first, and the birefringence is their spread.", "Tensors have x along a and y in the plane of a and b, and a Born tensor is that of the atom at its site's listed position, with a row for each direction of the field.", "The listed frequencies are harmonic, at Γ and transverse, with each degenerate set given once. Stability away from Γ wasn't calculated.", "The static permittivity is for a cell that keeps its shape, so it leaves out any part from a piezoelectric strain.", "The remaining notes are on the crystal's structure and ground state.", "r²SCAN's large moments can open a gap in a chalcogenide or pnictide of Fe, Co or Ni that is really a metal, as FeSe is, though a real gap may also be over twice as wide.", "r²SCAN can choose the wrong magnetic order, or give one to a crystal that really has none."], "caution": "Some of these results are doubtful; see the notes after them.", "values": {"static_permittivity": 6.19, "electronic_permittivity": 5.78, "ionic_permittivity": 0.41, "refractive_index": 2.4, "principal_refractive_indices": [2.216, 2.216, 2.742], "birefringence": 0.526, "reflectance_below_the_gap": 0.17, "electronic_polarisability_Å3_per_formula_unit": 28.3, "static_permittivity_tensor": [[5.3, 0, 0], [0, 5.3, 0], [0, 0, 7.97]], "electronic_permittivity_tensor": [[4.91, 0, 0], [0, 4.91, 0], [0, 0, 7.52]], "born_charges_e": [{"site": "Ag", "mean": 0.42, "tensor": [[0.36, 0, 0], [0, 0.33, 0], [0, 0, 0.57]]}, {"site": "Ni", "mean": 0.01, "tensor": [[0.36, 0, 0], [0, 0.36, 0], [0, 0, -0.69]]}, {"site": "V", "mean": 1.57, "tensor": [[1.64, 0, 0], [0, 1.64, 0], [0, 0, 1.43]]}, {"site": "S", "mean": -0.61, "tensor": [[-0.67, -0.51, 0.49], [-0.51, -0.67, 0.49], [0.65, 0.65, -0.47]]}], "infrared_active_frequencies_cm-1": [58, 111, 122, 163, 214, 254, 300, 316, 415, 422], "permittivity_that_each_adds": [0.01, 0.05, 0.05, 0.03, 0.02, 0.0, 0.0, 0.02, 0.16, 0.07], "other_optical_frequencies_cm-1": [38, 223, 276, 301, 363], "highest_polar_longitudinal_frequency_cm-1": 428}, "structure": {"cell": {"a": 5.912, "c": 5.423}, "sites": [["Ag", "2e", 0.5, 0, 0], ["Ni", "1b", 0.5, 0.5, 0.5], ["V", "1d", 0.5, 0.5, 0], ["S", "4n", 0.2902, 0.2902, 0.2521]], "relaxed_in": "r²SCAN", "starting_structure": "a calculated one from the Open Quantum Materials Database"}, "ground_state": {"method": "r²SCAN", "program": "dft", "energy_above_hull_meV_per_atom": 26, "magnetic_order": "antiferromagnetic"}, "notes_on_the_results": {"notes": ["In r²SCAN the gap is under 0.3 eV, so the crystal was relaxed again in r²SCAN+U, with a U of 2.4 eV on Ni and 1 eV on V. These results are for that crystal, and the structure that is given is the one from which it began. The new cell is 1.9% larger, and its gap on the k-mesh is 0.89 eV.", "Of the 0.41 that the ions add to the mean permittivity, 0.16 comes from the vibration at 415 cm⁻¹ (kinetic energy 49% S and 49% V), 0.07 from that at 422 cm⁻¹ (56% V and 42% S) and 0.05 from that at 122 cm⁻¹ (67% Ag, 18% Ni and 13% S). The polar vibrations' mean frequency, weighted by what each adds and taken over inverse squares, is 195 cm⁻¹. That leaves out those under 111 cm⁻¹, which together add only 0.01.", "The lowest optical vibration's kinetic energy is 91% Ag, and the highest one's 56% V and 42% S.", "Where the gap without exact exchange is narrow or closed, as it is here, HSE06's electronic permittivity can be far off.", "A comparison in PBEsol, with a U of 6.2 eV on Ni and 2.4 eV on V, on the crystal relaxed again, gave no result. The electrons, or their response, did not reach self-consistency. That relaxation, and any run in PBEsol with phonons or Berry phases, count in this record's times, but not in its values.", "The remaining notes are on the crystal's structure and ground state.", "In its magnetic order, a distortion shifts atoms by up to 0.05 Å, which is averaged out in the structure that is given."]}, "run_times": {"this_property": ["r²SCAN+U single point, 3 runs (32 atoms, spin-polarised): from 20 s (3×3×3 k-mesh) to 34 s (64 k-points) on 16 vCPUs (AMD EPYC), summing to 82 s.", "r²SCAN+U search for the lowest filling of the orbitals (32 atoms, 4 k-points, spin-polarised, light settings): 4.2 min on 4 vCPUs (AMD EPYC).", "r²SCAN+U relaxation (32 atoms, 36 k-points, spin-polarised, 6 steps): 57 s on 16 vCPUs (AMD EPYC).", "r²SCAN+U single point with band energies, 2 runs (32 atoms, 64 k-points, spin-polarised): 48 s (bands at 13 k-points) and 1.7 min (bands at 42 k-points) on 16 vCPUs (AMD EPYC).", "r²SCAN+U finite-difference Γ-point phonons with their ground state (32 atoms, 36 k-points, spin-polarised): 23 min on 16 vCPUs (AMD EPYC).", "r²SCAN+U single point with Berry-phase polarisation, 20 runs (32 atoms, 100 k-points, spin-polarised): 50 s to 5.7 min each on 16 vCPUs (AMD EPYC), summing to 61 min.", "HSE06 single point (32 atoms, 18 k-points, spin-polarised): 52 min on 16 vCPUs (AMD EPYC).", "HSE06 DFPT permittivity and Born charges with their ground state (32 atoms, 18 k-points, further k-points of its own for the field's response, spin-polarised): 25 min on 32 vCPUs (AMD EPYC).", "PBEsol+U single point, 2 runs (32 atoms, 3×3×3 k-mesh, spin-polarised): 38 to 52 s each on 4 vCPUs (AMD EPYC).", "PBEsol+U single point (32 atoms, 64 k-points, spin-polarised): 41 s on 16 vCPUs (AMD EPYC).", "PBEsol+U search for the lowest filling of the orbitals (32 atoms, 4 k-points, spin-polarised, light settings): 2.9 min on 4 vCPUs (AMD EPYC).", "PBEsol+U relaxation, 2 runs (32 atoms, spin-polarised): 48 s (64 k-points, 2 steps) and 57 s (36 k-points, 7 steps) on 16 vCPUs (AMD EPYC).", "PBEsol+U single point with band energies, 3 runs (32 atoms, 64 k-points, spin-polarised): from 43 s (bands at 7 k-points) to 1.7 min (bands at 42 k-points) on 16 vCPUs (AMD EPYC), summing to 3.4 min.", "PBEsol+U DFPT Γ-point phonons, permittivity and Born charges with their ground state, with its SCF unconverged, 2 runs (32 atoms, 36 k-points, spin-polarised): 93 min to 2.1 h each on 16 vCPUs (AMD EPYC).", "Together these used 112 vCPU-hours."]}}